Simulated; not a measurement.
{"formula": "C7H17NO2Si", "space_group": "P2_1", "property": "electric field gradients and quadrupole couplings", "method": {"name": "r²SCAN+rVV10", "program": "dft", "known_error": "In our tests on 74 crystals, 83 quadrupole couplings of various elements lay typically 10% from the measured ones, and within 25% four times in five, though small ones can be far off."}, "notes": ["The gradients are for atoms at rest. Vzz is the tensor's principal value of largest size. A coupling is the size of eQVzz/h, for the isotope's tabulated quadrupole moment Q (Stone, IAEA, INDC(NDS)-0833, 2021). A site's number counts its element's sites in the structure's order.", "Our tests had no ²H, and no ¹⁴N in a molecule. Where water or a CH₃, NH₃ or NH₄ group turns, a measured coupling is an average, and can be far smaller.", "The remaining notes are on the crystal's structure and ground state.", "In a crystal of molecules, the gap in r²SCAN+rVV10 was typically 35 to 45% narrower than by G₀W₀ in our tests."], "caution": "Some of these results are doubtful; see the notes after them.", "values": {"sites": {"N": {"Vzz_1e21_V_per_m2": 2.32, "asymmetry": 0.47, "Vzz_axis": "towards a neighbouring C", "isotope": "14N", "quadrupole_coupling_size_MHz": 1.15, "highest_NQR_line_MHz": 0.992}, "H1": {"Vzz_1e21_V_per_m2": 2.83, "asymmetry": 0.05, "isotope": "2H", "quadrupole_coupling_size_MHz": 0.196, "highest_NQR_line_MHz": 0.149}, "H2": {"Vzz_1e21_V_per_m2": 2.88, "asymmetry": 0.03, "isotope": "2H", "quadrupole_coupling_size_MHz": 0.199, "highest_NQR_line_MHz": 0.151}, "H3": {"Vzz_1e21_V_per_m2": 2.87, "asymmetry": 0.03, "isotope": "2H", "quadrupole_coupling_size_MHz": 0.198, "highest_NQR_line_MHz": 0.15}, "H4": {"Vzz_1e21_V_per_m2": 2.74, "asymmetry": 0.04, "isotope": "2H", "quadrupole_coupling_size_MHz": 0.19, "highest_NQR_line_MHz": 0.144}, "H5": {"Vzz_1e21_V_per_m2": 2.86, "asymmetry": 0.03, "isotope": "2H", "quadrupole_coupling_size_MHz": 0.198, "highest_NQR_line_MHz": 0.15}, "H6": {"Vzz_1e21_V_per_m2": 2.77, "asymmetry": 0.04, "isotope": "2H", "quadrupole_coupling_size_MHz": 0.191, "highest_NQR_line_MHz": 0.146}, "H7": {"Vzz_1e21_V_per_m2": 2.74, "asymmetry": 0.04, "isotope": "2H", "quadrupole_coupling_size_MHz": 0.189, "highest_NQR_line_MHz": 0.144}, "H8": {"Vzz_1e21_V_per_m2": 2.13, "asymmetry": 0.04, "isotope": "2H", "quadrupole_coupling_size_MHz": 0.147, "highest_NQR_line_MHz": 0.112}, "H9": {"Vzz_1e21_V_per_m2": 2.75, "asymmetry": 0.06, "isotope": "2H", "quadrupole_coupling_size_MHz": 0.19, "highest_NQR_line_MHz": 0.145}, "H10": {"Vzz_1e21_V_per_m2": 2.87, "asymmetry": 0.02, "isotope": "2H", "quadrupole_coupling_size_MHz": 0.198, "highest_NQR_line_MHz": 0.15}, "H11": {"Vzz_1e21_V_per_m2": 2.64, "asymmetry": 0.07, "isotope": "2H", "quadrupole_coupling_size_MHz": 0.182, "highest_NQR_line_MHz": 0.14}, "H12": {"Vzz_1e21_V_per_m2": 2.84, "asymmetry": 0.04, "isotope": "2H", "quadrupole_coupling_size_MHz": 0.196, "highest_NQR_line_MHz": 0.149}, "H13": {"Vzz_1e21_V_per_m2": 2.67, "asymmetry": 0.06, "isotope": "2H", "quadrupole_coupling_size_MHz": 0.185, "highest_NQR_line_MHz": 0.141}, "H14": {"Vzz_1e21_V_per_m2": 2.86, "asymmetry": 0.03, "isotope": "2H", "quadrupole_coupling_size_MHz": 0.198, "highest_NQR_line_MHz": 0.15}, "H15": {"Vzz_1e21_V_per_m2": 2.86, "asymmetry": 0.03, "isotope": "2H", "quadrupole_coupling_size_MHz": 0.198, "highest_NQR_line_MHz": 0.15}, "H16": {"Vzz_1e21_V_per_m2": 2.85, "asymmetry": 0.04, "isotope": "2H", "quadrupole_coupling_size_MHz": 0.197, "highest_NQR_line_MHz": 0.15}, "H17": {"Vzz_1e21_V_per_m2": 2.86, "asymmetry": 0.03, "isotope": "2H", "quadrupole_coupling_size_MHz": 0.198, "highest_NQR_line_MHz": 0.15}, "Si": {"Vzz_1e21_V_per_m2": 1.04, "asymmetry": 0.28}, "C1": {"Vzz_1e21_V_per_m2": -1.12, "asymmetry": 0.34}, "C2": {"Vzz_1e21_V_per_m2": 0.95, "asymmetry": 0.11}, "C3": {"Vzz_1e21_V_per_m2": 3.48, "asymmetry": 0.05}, "C4": {"Vzz_1e21_V_per_m2": 3.83, "asymmetry": 0.24}, "C5": {"Vzz_1e21_V_per_m2": -1.65, "asymmetry": 0.82}, "C6": {"Vzz_1e21_V_per_m2": -1.2, "asymmetry": 0.14}, "C7": {"Vzz_1e21_V_per_m2": -1.04, "asymmetry": 0.33}, "O1": {"Vzz_1e21_V_per_m2": -12.7, "asymmetry": 0.52, "isotope": "17O", "quadrupole_coupling_size_MHz": 7.89, "highest_NQR_line_MHz": 2.26}, "O2": {"Vzz_1e21_V_per_m2": -13.9, "asymmetry": 0.34, "isotope": "17O", "quadrupole_coupling_size_MHz": 8.61, "highest_NQR_line_MHz": 2.52}}}, "structure": {"cell": {"a": 6.541, "b": 5.828, "c": 12.728, "beta": 101.8}, "sites": [["N", "2a", 0.2165, 0.0026, 0.462], ["H", "2a", -0.0112, 0.4041, 0.1842], ["H", "2a", 0.0554, 0.1265, 0.9121], ["H", "2a", 0.0806, 0.3775, 0.0631], ["H", "2a", 0.1008, 0.5464, 0.7061], ["H", "2a", 0.13, 0.2515, 0.7405], ["H", "2a", 0.1455, 0.9672, 0.5255], ["H", "2a", 0.1775, 0.3503, 0.616], ["H", "2a", 0.1702, 0.1686, 0.4348], ["H", "2a", 0.2329, 0.0201, 0.2446], ["H", "2a", 0.3164, 0.9155, 0.0447], ["H", "2a", 0.377, 1.0015, 0.4882], ["H", "2a", 0.3412, 0.978, 0.7198], ["H", "2a", 0.4472, 0.8994, 0.3325], ["H", "2a", 0.4282, 0.3686, 0.8802], ["H", "2a", 0.4543, 0.6657, 0.023], ["H", "2a", 0.4584, 0.3279, 0.3241], ["H", "2a", 0.4871, 0.7701, 0.8033], ["Si", "2a", 0.3132, 0.6319, 0.1897], ["C", "2a", 0.0577, 0.4978, 0.1257], ["C", "2a", 0.079, 0.3713, 0.675], ["C", "2a", 0.1502, 0.8299, 0.3734], ["C", "2a", 0.1936, 0.5904, 0.4254], ["C", "2a", 0.2866, 0.8643, 0.2902], ["C", "2a", 0.4244, 0.7843, 0.0845], ["C", "2a", 0.498, 0.907, 0.7458], ["O", "2a", 0.0632, 0.4328, 0.3918], ["O", "2a", 0.3558, 0.5689, 0.4957]], "relaxed_in": "r²SCAN+rVV10", "starting_structure": "a measured one from the Crystallography Open Database"}, "ground_state": {"method": "r²SCAN+rVV10", "program": "dft", "energy_above_hull_meV_per_atom": 185, "magnetic_order": "none"}, "notes_on_the_results": {"notes": ["By Löwdin's projections, N's p orbital along the axis of Vzz holds 1.27 electrons, and the two across it 1.41 each on average. These counts move charge from anions to cations, so they compare only between sites with like neighbours, and to about 0.03 electron. In our tests an imbalance of under 0.2 electron followed the gradient poorly.", "Where the asymmetry is near 1, Vzz's sign and axis say little."]}, "run_times": {"this_property": ["r²SCAN+rVV10 single point with electric field gradients (56 atoms, 105 k-points): 29 s on 16 vCPUs (AMD EPYC).", "r²SCAN+rVV10 single point (56 atoms, 105 k-points): 41 s on 16 vCPUs (AMD EPYC).", "Together these used 19 vCPU-minutes."]}}